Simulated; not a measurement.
{"property": "adsorption energy", "adsorbate": "CH4", "adsorbate_name": "methane", "adsorbate_formula": "CH4", "surface": "bare hexagonal La₂O₃(0001)", "series": ["Adsorption of the hydrides of C, N, O and F on bare hexagonal La₂O₃(0001), changing the element", "Adsorption of the fluoromethanes on bare hexagonal La₂O₃(0001), changing the number of F", "Adsorption of compounds of C on bare hexagonal La₂O₃(0001), changing the ligands", "Adsorption of the compounds MH4 on bare hexagonal La₂O₃(0001), changing the central atom M", "Adsorption of CH4 on bare oxides, changing the oxide", "Adsorption of CH4 on hexagonal La₂O₃(0001), changing how the surface is ended"], "definition": "The energy of the slab with one adsorbate, less those of the relaxed clean slab and the free adsorbate, so that a negative one means binding. It has no zero-point, thermal or spin–orbit term.", "method": "Plane-wave PAW DFT, with a dipole correction and Gaussian smearing of 0.01 eV, extrapolated to none. r²SCAN+rVV10 relaxed the slabs at a cutoff of 570 eV with the Γ point. rev-vdW-DF2, RPBE-D3, HSE06-D3 and ωB97M-V are self-consistent single points on those structures, at 510 eV (570 for ωB97M-V). D3 is the dftd3 library's, with zero damping for RPBE and Becke–Johnson damping for HSE06. The free adsorbate is in a box, at Γ. The DFT code's cutoffs are the middle of a smooth edge, and its single points have its search for lower electronic states. The slab's runs have no spin, and that with the adsorbate was tested for a magnetic state.", "slab": "The slab was cut from the bulk crystal, with 2 layers of five planes, of which the lowest is held. Its back is bare and relaxed. Its cell has 54 O and 36 La, and one adsorbate on one side, which is 0.83 per nm².", "search": "The learned potential PET-MAD with D3 proposed poses from 80 starts and 48 further moves. DFT took a few steps in 10 trials, and went on to relax 2. The search was for the whole molecule, and didn't look for its reactions, whose products may lie much lower. Starts were put in contact, so a barrier may lie between the gas and a structure here.", "known_errors": "Against 25 measured energies of small molecules on bare MgO, TiO₂ and ZnO, r²SCAN+rVV10 passed our check. It missed them by 0.12 eV on average (20% of their mean), always binding too strongly, and changes between like cases by 0.08 eV (23%). The other methods' errors in the energies were 9% in rev-vdW-DF2, 17% in RPBE-D3, 24% in HSE06-D3 and 19% in ωB97M-V. In 76 adsorptions of molecules on silicon and, less often, its oxide and nitride, mostly weak ones, the mean differences from our values corrected to CCSD(T) were 8% (0.05 eV) for r²SCAN+rVV10, 10% for rev-vdW-DF2, 12% for ωB97M-V, 15% for RPBE-D3 and 17% for HSE06-D3. In 70 random cases, two searches that were at least as thorough as this one differed by over 0.05 eV in five (by up to 1.2 eV, or about 50%), and in a sixth only one of them found a minimum with the molecule whole. So a lower structure is missed in a few per cent or more. In 25 cases, 1.3 to 2 times the area moved the energy by 0.02 eV on average (1%), and 0.19 at most. In 27 cases on nine crystalline faces, a slab half as thick again moved it by 0.01 eV on average (1%) and 0.08 at most, but on rutile TiO₂(110) the thickness moved it by up to 0.3 eV (12%).", "adsorption_energy_eV": {"r²SCAN+rVV10": -0.21, "rev-vdW-DF2": -0.16, "RPBE-D3": -0.18, "HSE06-D3": -0.27, "ωB97M-V": -0.22}, "agreement": "The 5 functionals agree on the sign. They span 0.11 eV, or 52% of r²SCAN+rVV10's value.", "in_r²SCAN+rVV10": {"geometry": {"about": "A bond here is a distance within 0.4 Å of the sum of two covalent radii, or 0.3 Å with H, and a partial one within about 0.7 Å.", "binding": "Its C is near enough to the surface's La for a long or partial bond.", "bonds_to_the_surface": {"adsorbate C (which had bonds to 4 H) to surface La (which had bonds to 6 O)": {"ang": [3.27], "bond_index_ICOBI": [0.06]}}, "height_of_its_lowest_C_over_the_outermost_O_ang": 2.7, "its_most_changed_bonds_free_and_adsorbed_ang": {"C–H": [[1.087, 1.091], [1.087, 1.091], [1.088, 1.091], [1.088, 1.088]]}, "largest_move_in_the_slab_but_for_H_ang": {"La": 0.03}, "shortest_distance_to_its_periodic_images_ang": 10.0}, "parts_of_the_energy_eV": {"straining_the_slab": 0.0, "straining_the_adsorbate": 0.0, "joining_the_two_in_those_shapes": -0.21}, "rVV10's_term_within_the_whole_eV": -0.11, "bader_charges_e": {"net_on_the_adsorbate's_atoms": -0.01, "at_its_closest_bonds_before_and_after": {"adsorbate C (which had bonds to 4 H)": [0.02, -0.06], "surface La (which had bonds to 6 O)": [2.09, 2.09]}}, "dipole_of_the_free_adsorbate_debye": 0.0, "shift_of_the_vacuum_level_on_adsorption_eV": -0.08, "vibrations": {"about": "Harmonic and unscaled. The slab is fixed. Modes against the surface are rough, and those under 100 cm⁻¹ aren't listed.", "free_per_cm": [3151, 3149, 3149, 3031, 1561, 1561, 1326, 1325, 1325], "adsorbed_per_cm": [3139, 3115, 3111, 2996, 1571, 1570, 1342, 1326, 1325, 138, 126, 123, 115], "change_of_zero_point_energy_on_adsorption_eV": 0.03}, "structure": {"about": "In Å, from the slab's nearest atom, with z along the outward normal.", "cell_ang": [[11.786, 0.0, 0.0], [-5.893, 10.207, 0.0], [0.0, 0.0, 27.0]], "adsorbate": ["C 1.98 -1.15 2.71", "H 1.09 -0.63 2.35", "H 1.97 -2.19 2.37", "H 1.97 -1.14 3.80", "H 2.88 -0.65 2.35"], "nearest_atoms_of_the_slab": ["O 0.00 0.00 0.00", "O 3.95 0.00 0.00", "O 1.98 -3.42 0.00", "La 1.98 -1.14 -0.56", "La 5.91 -1.14 -0.60", "La 0.01 -4.55 -0.60", "La -1.96 -1.14 -0.60", "La 0.01 2.27 -0.60", "La 3.94 -4.55 -0.60", "La 3.94 2.27 -0.60"]}}, "orbital_levels_from_the_vacuum_eV": {"about": "A thin slab's edges differ from a thick crystal's, and may be those of either face. An empty level within 1.2 eV of the vacuum is left out.", "r²SCAN+rVV10": {"clean_slab_over_the_whole_zone": {"highest_filled": -5.74, "lowest_empty": -1.34}, "free_adsorbate": {"highest_filled": -9.78}, "clean_slab_on_the_mesh": {"highest_filled": -5.81, "lowest_empty": -1.34}, "with_the_adsorbate_on_the_mesh": {"highest_filled": -5.73, "lowest_empty": -1.26, "shares_of_those_on_the_adsorbate": [0.0, 0.0]}}, "HSE06": {"clean_slab_over_the_whole_zone": {"highest_filled": -6.36}, "free_adsorbate": {"highest_filled": -10.58}, "clean_slab_on_the_mesh": {"highest_filled": -6.44}, "with_the_adsorbate_on_the_mesh": {"highest_filled": -6.37, "shares_of_those_on_the_adsorbate": [0.0]}}}, "runs_below": "They are those on the slab with its adsorbate, and any that ran out of memory. The references' had like inputs, and are left out with their warnings. The first steps were stopped after six on purpose, which the DFT code can call a failure.", "run_times": ["search for poses with the learned potential PET-MAD-S 1.6.0 and D3 (95 atoms): 612 s on 16 vCPUs (Intel Xeon).", "r²SCAN+rVV10 first steps from several poses in the DFT code, 3 runs (95 atoms): 153 to 333 s each on 8 vCPUs (AMD EPYC).", "r²SCAN+rVV10 relaxation (95 atoms): 34 s on 8 vCPUs (AMD EPYC).", "r²SCAN+rVV10 forces at displaced structures, for vibrations, in the DFT code (95 atoms): 866 s on 8 vCPUs (AMD EPYC).", "r²SCAN+rVV10 single point, 2 runs (95 atoms): 149 to 294 s each on 8 vCPUs (AMD EPYC, Intel Xeon).", "rev-vdW-DF2 and RPBE single points (95 atoms): 41 s on 8 vCPUs (AMD EPYC).", "HSE06 single point (95 atoms): 13 s on one H200.", "ωB97M-V single point (95 atoms): 21 s on one H200."]}